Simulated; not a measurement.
{"formula": "HfPd8Sb2", "space_group": "Immm", "property": "Bader charges", "method": {"name": "r²SCAN, with Bader's analysis of the density", "program": "our DFT code", "known_error": "In our tests on over 100 crystals, our DFT code's and VASP's mean charges of an element differed by 0.01 e in the median, and by about 0.3 e at most, in perchlorates, where our DFT code's match a calculation with all the electrons."}, "notes": ["Sites are numbered by element in the order of the structure's list, and are given only where an element's atoms differ by 0.05 e or more.", "A Bader charge is not an oxidation state: in a salt it's usually smaller, and in an alloy it also counts how the atoms share the space.", "Our own script averages the atoms' charges, and gives any maximum of the density on a bond between two like atoms of a non-metal or metalloid to those atoms.", "Electrons between the atoms, as in an electride, count as an atom's unless the density has a maximum there.", "The values leave out spin–orbit coupling."], "structure": {"cell": {"a": 3.998, "b": 7.509, "c": 12.406}, "sites": [["Hf", "2a", 0, 0, 0], ["Pd", "4h", 0, 0.2232, 0.5], ["Pd", "4j", 0.5, 0, 0.1497], ["Pd", "8l", 0, 0.2618, 0.1655], ["Sb", "4i", 0, 0, 0.3298]], "relaxed_in": "r²SCAN", "starting_structure": "a calculated one from the Alexandria database"}, "values": {"mean_charges_e": {"Hf": 1.86, "Pd": -0.37, "Sb": 0.55}, "charges_of_unlike_sites_e": {"Pd1": -0.39, "Pd2": -0.41, "Pd3": -0.34}, "mean_basin_volumes_Å3": {"Hf": 12.4, "Pd": 17.2, "Sb": 18.2}}, "ground_state": {"method": "r²SCAN", "program": "our DFT code", "energy_above_hull_meV_per_atom": 33, "magnetic_order": "none"}, "run_times": {"this_property": ["Our DFT code, r²SCAN single point with Bader charges (11 atoms, 540 k-points): 13 s on 16 vCPUs (AMD EPYC)."]}}